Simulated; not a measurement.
{"formula": "MnSn(BO3)2", "space_group": "R-3", "property": "dielectric response", "method": {"name": "r²SCAN+U (U = 1.7 eV on Mn) finite displacements for the vibrations and the Born charges, by forces and Berry phases, and HSE06 perturbation theory for the electronic permittivity, at 0 K, in its magnetic order and averaged over that order's domains", "program": "dft", "known_error": "In our tests of this method on magnetic insulators in which HSE06 gave a value, most of them with a U, the electronic permittivity was typically 5% from the measured one (12 crystals, whose mean errors reached 10%), and the static one typically 7% (15, many measured at room temperature, whose mean errors reached 21%)."}, "notes": ["The indices and the reflectance, at normal incidence, hold well below the gap and above the vibrations, and the polarisability is by Clausius and Mossotti's relation. A single permittivity is a mean over directions, and the single index and the reflectance follow from the mean electronic permittivity. The principal indices are listed lowest first, and the birefringence is their spread.", "Tensors have x along a and y in the plane of a and b, and a Born tensor is that of the atom at its site's listed position, with a row for each direction of the field.", "The listed frequencies are harmonic, at Γ and transverse, with each degenerate set given once. Stability away from Γ wasn't calculated.", "The values leave out spin–orbit coupling.", "The remaining notes are on the crystal's structure and ground state.", "In our tests on oxides of divalent Mn or Ni, the gap in r²SCAN with a U was mostly too narrow, by up to 1.8 eV.", "r²SCAN+U can choose the wrong magnetic order, or give one to a crystal that really has none."], "caution": "Some of these results are doubtful; see the notes after them.", "values": {"static_permittivity": 9.09, "electronic_permittivity": 3.3, "ionic_permittivity": 5.79, "refractive_index": 1.82, "principal_refractive_indices": [1.742, 1.851, 1.851], "birefringence": 0.109, "reflectance_below_the_gap": 0.084, "electronic_polarisability_Å3_per_formula_unit": 10.5, "static_permittivity_tensor": [[9.29, 0, 0], [0, 9.29, 0], [0, 0, 8.69]], "electronic_permittivity_tensor": [[3.43, 0, 0], [0, 3.43, 0], [0, 0, 3.04]], "born_charges_e": [{"site": "Mn", "mean": 2.55, "tensor": [[2.45, 0.01, 0], [-0.01, 2.45, 0], [0, 0, 2.75]]}, {"site": "Sn", "mean": 4.19, "tensor": [[4.35, -0.19, 0], [0.19, 4.35, 0], [0, 0, 3.88]]}, {"site": "B", "mean": 2.22, "tensor": [[2.94, 0.28, 0], [-0.28, 2.94, 0], [0, 0, 0.79]]}, {"site": "O", "mean": -1.86, "tensor": [[-1.73, 0.3, 0.27], [0.43, -2.49, 0.25], [0.22, 0.23, -1.37]]}], "infrared_active_frequencies_cm-1": [174, 193, 227, 266, 368, 416, 666, 713, 950, 1239], "permittivity_that_each_adds": [0.86, 1.49, 1.2, 0.04, 1.17, 0.18, 0.09, 0.17, 0.0, 0.59], "other_optical_frequencies_cm-1": [239, 313, 380, 463, 645, 738, 945, 1238], "highest_polar_longitudinal_frequency_cm-1": 1401}, "measured": ["Measured: refractive index 1.854 (tusionite, at 589 nm)."], "structure": {"cell": {"a": 4.784, "c": 15.337}, "sites": [["Mn", "3a", 0, 0, 0], ["Sn", "3b", 0, 0, 0.5], ["B", "6c", 0, 0, 0.2449], ["O", "18f", 0.0132, 0.2941, 0.2459]], "relaxed_in": "r²SCAN+U (U = 1.7 eV on Mn)", "starting_structure": "a measured one from the Crystallography Open Database"}, "ground_state": {"method": "r²SCAN+U", "program": "dft", "energy_above_hull_meV_per_atom": 0, "magnetic_order": "antiferromagnetic"}, "notes_on_the_results": {"notes": ["Perturbation theory here doesn't take r²SCAN with spin, so the electronic permittivity is HSE06's, on the same structure. The field's k-mesh was a little too coarse. So HSE06's response is corrected by half of the change that PBEsol+U shows from that mesh to a converged one, since HSE06's electronic permittivity changed by about that share in our tests. Uncorrected, the mean electronic permittivity is 3.29.", "Of the 5.79 that the ions add to the mean permittivity, 1.49 comes from the vibration at 193 cm⁻¹ (kinetic energy 49% Mn and 46% O), 1.20 from that at 227 cm⁻¹ (63% O, 18% Sn and 18% Mn) and 1.17 from that at 368 cm⁻¹ (67% O and 22% Sn). The lowest vibration that adds 0.1 or more is at 174 cm⁻¹ (61% Mn, 21% O and 17% Sn), and adds 0.86. The polar vibrations' mean frequency, weighted by what each adds and taken over inverse squares, is 237 cm⁻¹.", "The lowest optical vibration's kinetic energy is 61% Mn, 21% O and 17% Sn, and the highest one's 74% B and 26% O.", "The structure's symmetry forbids piezoelectricity.", "For comparison, the crystal was relaxed again and calculated wholly in PBEsol, with a U of 3.9 eV on Mn. Its volume there is 0.2% larger. That gives a mean electronic permittivity of 3.70 and a static one of 9.92, with the lowest vibration at 167 cm⁻¹. That relaxation, and any run in PBEsol with phonons or Berry phases, count in this record's times, but not in its values."]}, "run_times": {"this_property": ["r²SCAN+U finite-difference Γ-point phonons with their ground state (20 atoms, 48 k-points, spin-polarised): 14 min on 16 vCPUs (AMD EPYC).", "r²SCAN+U single point with Berry-phase polarisation, 31 runs (20 atoms, 60 k-points, spin-polarised): 36 to 74 s each on 16 vCPUs, summing to 26 min.", "HSE06 single point (20 atoms, 18 k-points, spin-polarised): 15 s on 16 vCPUs (AMD EPYC).", "HSE06 DFPT permittivity and Born charges with their ground state (20 atoms, 18 k-points, spin-polarised): 11 min on 16 vCPUs (AMD EPYC).", "PBEsol+U single point (20 atoms, 48 k-points, spin-polarised): 11 s on 4 vCPUs (AMD EPYC).", "PBEsol+U single point, 2 runs (20 atoms, 200 k-points, spin-polarised): 13 s each on 16 vCPUs (AMD EPYC).", "PBEsol+U single point with band energies, 4 runs (20 atoms, 200 k-points, spin-polarised): from 12 s to 21 s (both of those: bands at 22 k-points) on 16 vCPUs (AMD EPYC), summing to 72 s.", "PBEsol+U DFPT permittivity and Born charges with their ground state, 2 runs (20 atoms, spin-polarised): 38 s (18 k-points) and 4.3 min (72 k-points, 288-point k-mesh for the field's response in a reduced basis) on 16 vCPUs (AMD EPYC).", "PBEsol+U relaxation (20 atoms, 48 k-points, spin-polarised, 6 steps): 9 s on 16 vCPUs (AMD EPYC).", "PBEsol+U DFPT Γ-point phonons, permittivity and Born charges with their ground state (20 atoms, 72 k-points, 288-point k-mesh for the field's response in a reduced basis, spin-polarised): 31 min on 16 vCPUs (AMD EPYC).", "Together these used 24 vCPU-hours."]}}